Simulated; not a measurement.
{"formula": "C16H30N2NiO10", "space_group": "P-1", "property": "Bader charges", "method": {"name": "r²SCAN+rVV10, with Bader's analysis of the density", "program": "our DFT code", "known_error": "In our tests on over 100 crystals, our DFT code's and VASP's mean charges of an element differed by 0.01 e in the median, and by about 0.3 e at most, in perchlorates, where our DFT code's match a calculation with all the electrons."}, "notes": ["Sites are numbered by element in the order of the structure's list, and are given only where an element's atoms differ by 0.05 e or more.", "A Bader charge is not an oxidation state: in a salt it's usually smaller, and in an alloy it also counts how the atoms share the space.", "Our own script averages the atoms' charges, and gives any maximum of the density on a bond between two like atoms of a non-metal or metalloid to those atoms.", "The remaining notes are on the crystal's structure and ground state.", "Without a U, the gap in r²SCAN+rVV10 of a compound with moments on an open d shell can be several times too narrow.", "r²SCAN+rVV10 can choose the wrong magnetic order, or give one to a crystal that really has none."], "caution": "The crystal's structure or ground state is in some doubt; see the notes after the results.", "values": {"mean_charges_e": {"N": -1.08, "H": 0.16, "Ni": 1.26, "C": 0.52, "O": -1.22}, "charges_of_unlike_sites_e": {"H1": 0.06, "H2": 0.03, "H3": 0.04, "H4": 0.65, "H5": 0.65, "H6": 0.02, "H7": 0.07, "H8": 0.04, "H9": 0.05, "H10": 0.61, "H11": 0.0, "H12": 0.03, "H13": 0.03, "H14": 0.04, "H15": 0.06, "C1": 0.48, "C2": 0.89, "C3": 0.85, "C4": 0.29, "C5": 0.31, "C6": 0.47, "C7": 0.33, "C8": 0.54, "O1": -1.19, "O2": -1.27, "O3": -1.27, "O4": -1.19, "O5": -1.18}, "mean_basin_volumes_Å3": {"N": 8.3, "H": 5.4, "Ni": 8.9, "C": 7.6, "O": 15.7}}, "structure": {"cell": {"a": 7.325, "b": 8.119, "c": 8.976, "alpha": 100.46, "beta": 113.4, "gamma": 95.77}, "sites": [["N", "2i", 0.2327, 0.9062, 0.165], ["H", "2i", 0.0732, 0.1243, 0.634], ["H", "2i", 0.1003, 0.2631, 0.8217], ["H", "2i", 0.1125, 0.6453, 0.0816], ["H", "2i", 0.1284, 0.9139, 0.7586], ["H", "2i", 0.1569, 0.3238, 0.2023], ["H", "2i", 0.2093, 0.7286, 0.9538], ["H", "2i", 0.2667, 0.8255, 0.3876], ["H", "2i", 0.2443, 0.0404, 0.3934], ["H", "2i", 0.4119, 0.2501, 0.3762], ["H", "2i", 0.3934, 0.6065, 0.3454], ["H", "2i", 0.4081, 0.5355, 0.0844], ["H", "2i", 0.4475, 0.0052, 0.0924], ["H", "2i", 0.4429, 0.2581, 0.8533], ["H", "2i", 0.5081, 0.2955, 0.2332], ["H", "2i", 0.4508, 0.9933, 0.6928], ["Ni", "1a", 0, 0, 0], ["C", "2i", 0.0377, 0.1338, 0.7421], ["C", "2i", 0.0655, 0.6281, 0.5542], ["C", "2i", 0.0716, 0.4971, 0.4209], ["C", "2i", 0.1889, 0.9106, 0.314], ["C", "2i", 0.2384, 0.7319, 0.0841], ["C", "2i", 0.3928, 0.2114, 0.247], ["C", "2i", 0.4184, 0.0279, 0.2038], ["C", "2i", 0.435, 0.6661, 0.1599], ["O", "2i", 0.1348, 0.0201, 0.8399], ["O", "2i", 0.1453, 0.7817, 0.6185], ["O", "2i", 0.1562, 0.4932, 0.3235], ["O", "2i", 0.1944, 0.2302, 0.1372], ["O", "2i", 0.5047, 0.6692, 0.332]], "relaxed_in": "r²SCAN+rVV10", "starting_structure": "a measured one from the Crystallography Open Database"}, "ground_state": {"method": "r²SCAN+rVV10", "program": "our DFT code", "energy_above_hull_meV_per_atom": 196, "magnetic_order": "ferromagnetic", "kind_of_order_is_decided_in_this_method": false}, "notes_on_the_results": {"notes": ["The remaining notes are on the crystal's structure and ground state.", "Its volume ends 7% smaller than in the measured structure from which it began. The calculation leaves out thermal and zero-point expansion.", "The magnetic order is undecided, since the lowest states are too close to rank with confidence. The spins lie 7.3 Å or more apart and hardly couple, so they would be paramagnetic at all but the lowest temperatures."]}, "run_times": {"this_property": ["Our DFT code, r²SCAN+rVV10 single point with Bader charges (59 atoms, 96 k-points, spin-polarised): 2.4 min on 16 vCPUs (AMD EPYC)."]}}